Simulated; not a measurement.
{"formula": "Pr3Cu2CmO8", "space_group": "P4mm", "property": "relaxed structure and formation energy", "method": {"name": "r²SCAN", "program": "our DFT code", "known_error": "On compounds of Pa to Cm in our tests, with or without rVV10, it missed over 50 measured formation enthalpies by 0.07 to 0.08 eV per atom and 147 volumes by 2.2% on average."}, "notes": ["DFT took every step of the relaxation. No distortion of lower symmetry was looked for, except any that an order of spins or orbitals brings, so the crystal may be unstable against one.", "The hull is built from a list of measured and predicted phases of these elements, in the same method. Most of those were relaxed by a learned potential and then loosely by DFT, which in a few left the potential's cell as it was.", "The density takes Cm's mass number as 247.", "The states at the Fermi level are averaged over about 0.1 eV.", "A label such as Pr1 counts that element's sites, in the structure's order.", "Our list of phases has no other structure of this formula, so none was compared.", "Nearly all the compounds of Cm from which the hull is built are copies of like elements' compounds, so a missing competing phase is likelier than usual.", "Pr is calculated as trivalent, with its 4f electrons held in the core, so their moment and levels are left out. Its PAW file is pslibrary's, regenerated with an added f projector that was set by agreement with VASP.", "Curium has no stable isotope, so this crystal is radioactive.", "Without a U, r²SCAN can turn an insulating oxide or halide with moments into a metal.", "r²SCAN can give a metal moments that are too large, or that the real one lacks, and can choose the wrong order."], "structure": {"cell": {"a": 3.961, "c": 12.343}, "sites": [["Pr", "1a", 0, 0, 0], ["Pr", "1a", 0, 0, 0.2976], ["Pr", "1b", 0.5, 0.5, 0.5025], ["Cu", "1a", 0, 0, 0.6536], ["Cu", "1b", 0.5, 0.5, 0.1476], ["Cm", "1b", 0.5, 0.5, 0.7979], ["O", "2c", 0.5, 0, 0.1467], ["O", "2c", 0.5, 0, 0.3997], ["O", "2c", 0.5, 0, 0.6523], ["O", "2c", 0.5, 0, 0.8951]], "relaxed_in": "r²SCAN", "before_relaxation": {"source": "a guess, made by putting other elements into another crystal's structure, with its cell estimated from like compounds, by learned potentials and a fit to DFT's volumes", "space_group": "P4mm", "cell": {"a": 3.943, "c": 12.313}, "sites": [["Pr", "1a", 0, 0, 0], ["Pr", "1a", 0, 0, 0.3], ["Pr", "1b", 0.5, 0.5, 0.5018], ["Cu", "1a", 0, 0, 0.6517], ["Cu", "1b", 0.5, 0.5, 0.1509], ["Cm", "1b", 0.5, 0.5, 0.8], ["O", "2c", 0.5, 0, 0.1502], ["O", "2c", 0.5, 0, 0.4011], ["O", "2c", 0.5, 0, 0.6519], ["O", "2c", 0.5, 0, 0.8991]]}}, "values": {"formation_energy_eV_per_atom": -2.766, "energy_above_hull_meV_per_atom": 0, "band_gap_eV": 0.0, "states_at_fermi_level_per_eV_per_atom": 0.18, "unenhanced_sommerfeld_coefficient_mJ_per_K2_per_mol_of_atoms": 0.43, "density_g_per_cm3": 7.93, "volume_Å3_per_atom": 13.83, "magnetic_order_without_4f_moments": "antiferromagnetic", "kind_of_order_is_decided_in_this_method": true, "net_moment_without_4f_moments_μB_per_formula_unit": 0.0, "dimensions_of_bonding": 3, "is_polar": true, "nearest_neighbours_Å": {"Cu–O": 1.98, "Cm–O": 2.32, "Pr–O": 2.35}, "neighbours": {"Pr1, Pr2 and Pr3": "8 O (4 at 2.35 to 2.37 and 4 at 2.68 to 2.72 Å) [PrO₈ cube]", "Cu1 and Cu2": "4 O at 1.98 Å [CuO₄ square]", "Cm": "8 O (4 at 2.32 and 4 at 2.67 Å) [CmO₈ cube]", "O1": "2 Cu at 1.98 Å (179° apart) and 4 Pr (2 at 2.68 and 2 at 2.72 Å)", "O2": "4 Pr at 2.35 Å", "O3": "2 Cu at 1.98 Å (179° apart), 2 Cm at 2.67 Å and 2 Pr at 2.71 Å", "O4": "2 Cm at 2.32 Å and 2 Pr at 2.37 Å"}, "shortest_distances_of_other_pairs_Å": {"Cu–Cm": 3.32, "Pr–Cu": 3.34, "Pr–Cm": 3.65, "Pr–Pr": 3.67, "Cu–Cu": 3.96, "Cm–Cm": 3.96}, "lowest_mixture_of_other_formulas": [{"formula": "Pr2CuO4", "space_group": "I4/mmm", "share_of_atoms": 0.75, "formation_energy_eV_per_atom": -2.778, "structure_is_from": "the Materials Project"}, {"formula": "CuCm2O4", "space_group": "Cmce", "share_of_atoms": 0.25, "formation_energy_eV_per_atom": -2.733, "structure_is_by_analogy": true}], "energy_above_that_mixture_meV_per_atom": 0}, "notes_on_the_results": {"notes": ["Through its 8 O, Pr1 shares a face with 1 Pr, edges with 4 Pr, 4 Cu and 4 Cm, and corners with 4 Pr. Through its 8 O, Pr2 shares a face with 1 Pr, edges with 8 Pr and 4 Cu, and corners with 4 Pr. Through its 8 O, Pr3 shares a face with 1 Cm, edges with 8 Pr and 4 Cu, and corners with 4 Cm. Through its 4 O, Cu1 shares edges with 4 Pr and 4 Cm, and corners with 4 Cu (Cu–O–Cu 179°). Through its 4 O, Cu2 shares edges with 8 Pr, and corners with 4 Cu (Cu–O–Cu 179°). Through its 8 O, Cm shares a face with 1 Pr, edges with 4 Pr, 4 Cu and 4 Cm, and corners with 4 Pr.", "The formation energy is relative to double hcp Pr, fcc Cu, antiferromagnetic distorted double hcp Cm and O₂ molecules.", "The relaxed crystal is itself among the listed phases, one built by analogy with a form of La₃NdCu₂O₈.", "Holding 4f in the core leaves false steps in formation energy from one lanthanide to the next. In our tests against measurement, and relative to La₂O₃, the sesquioxides in plain r²SCAN are bound too weakly by 0.4 eV for each Pr, 0.25 for Nd and 0.1 for Sm, and too strongly by up to 0.1 for Tb to Er and 0.2 for Tm. Gd's and Lu's, with 4f in the valence, are 0.15 and 0.2 too weak on that scale. The steps are smaller in alloys. The energy above the hull mostly cancels these steps. r²SCAN binds monovalent Cu in oxides too weakly against divalent Cu and the metal, by about 0.1 eV for each Cu atom in our test against measurement. So it makes Cu₂O unstable against CuO and Cu, though the real one is stable. A frozen 4f shell overstates the lanthanides' contraction.", "Its Fermi level lies about 1.9 eV below a gap of about 0.4 eV, with 4 holes between them for every 28 atoms.", "Its bands and formation energy have no values with spin–orbit coupling, since VASP, which has to add it for this crystal, doesn't find our DFT code's moments in r²SCAN."]}, "run_times": {"relaxation_and_ground_state": ["Our DFT code, r²SCAN single point, 16 runs (spin-polarised): from 20 s (14 atoms, 100 k-points, light settings) to 64 s (28 atoms, 50 k-points, light settings) on 4 vCPUs (AMD EPYC), summing to 9.1 min.", "Our DFT code, r²SCAN single point, 7 runs (spin-polarised): from 18 s (28 atoms, 75 k-points, light settings) to 2.3 min (28 atoms, 256 k-points) on 16 vCPUs, summing to 5.4 min.", "Our DFT code, r²SCAN relaxation, 2 runs (spin-polarised): 75 s (14 atoms, 196 k-points, 7 steps) and 4.8 min (28 atoms, 100 k-points, 5 steps) on 16 vCPUs (AMD EPYC).", "Our DFT code, r²SCAN single point with band energies (28 atoms, 256 k-points, bands at 133 k-points, spin-polarised): 4.3 min on 16 vCPUs (AMD EPYC)."]}}